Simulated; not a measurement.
{"formula": "AlN", "space_group": "Fm-3m", "property": "point defect", "of": {"defect": "Al vacancy"}, "method": {"name": "r²SCAN supercell at one k-point, searched from several starting structures in PBEsol, corrected for its size, and set against HSE06's band edges", "program": "VASP 6.6.1, with our DFT code for the band edges and the permittivity, and pydefect 0.10.1 for the correction", "known_error": "This sort of defect wasn't checked systematically, but donors' levels deeper than 0.1 eV were 0.4 eV from measured ones on average, and anion vacancies' 0.6 eV, and localised holes were up to 0.8 eV too deep; formation energies were 0.5 eV off for Schottky and Frenkel pairs, nearly all in halides, and a like calculation of neutral oxygen vacancies was 0.8 eV off."}, "notes": ["Aligned by the mean electrostatic potential, HSE06's valence-band top lies 0.67 eV below r²SCAN's, and its conduction-band bottom 0.14 eV below r²SCAN's, whose gap is 5.53 eV with the supercell's settings. Unless it is said below, a deep level stays put while those edges move, so its depth changes by that edge's shift.", "At a charge of −1 or above, the vacancy's holes can bond the anions around it in many ways. So further starting structures brought those anions together, or moved one towards the empty site. The most promising new structures, if any, were also relaxed in r²SCAN, and count where it finds them clearly lower. A still lower one isn't ruled out.", "The remaining notes are on the crystal's structure and ground state.", "A real form can lie above another if it is made at high pressure or temperature. DFT can also misrank two forms, as r²SCAN puts rutile above anatase, and hcp Co above bcc.", "The gap in r²SCAN is typically 20 to 30% too narrow, by our tests."], "caution": "Some of these results are doubtful; see the notes after them.", "values": {"host_band_gap_eV": 6.06, "stable_charges": [-1, -2, -3], "further_charges_may_be_stable": true, "transition_levels": [{"charges": "-1/-2", "above_valence_band_eV": null, "below_conduction_band_eV": null}, {"charges": "-2/-3", "above_valence_band_eV": 1.12, "below_conduction_band_eV": 4.93}], "formation_energy_with_fermi_level_at_valence_band_top_eV": {"-1": null, "-2": 8.32, "-3": 9.45}, "formation_energy_with_fermi_level_in_mid_gap_eV": 0.36, "growth_for_these_energies": {"favours_the_defect": "most", "chemical_potentials_from_elements_at_0_K_eV": {"Al": -1.89}, "in_equilibrium_with": ["N₂ gas at 1000 K and 1 bar"]}, "opposite_growth": {"chemical_potentials_from_elements_at_0_K_eV": {"Al": 0.0}, "in_equilibrium_with": ["elemental Al"], "adds_to_formation_energy_eV": 1.89}, "unpaired_electrons": {"-2": 1, "-3": 0}}, "structure": {"cell": {"a": 4.038}, "sites": [["Al", "4a", 0, 0, 0], ["N", "4b", 0.5, 0.5, 0.5]], "relaxed_in": "r²SCAN", "starting_structure": "a calculated one from the Materials Project"}, "ground_state": {"method": "r²SCAN", "program": "our DFT code", "energy_above_hull_meV_per_atom": 169, "magnetic_order": "none"}, "notes_on_the_results": {"notes": ["Charges from +3 to −3 were calculated, in a supercell of 78 atoms whose images lie 9.5 Å apart. There, at one mean-value k-point, away from Γ, VASP relaxed 22 defect structures with PBEsol, and then, with r²SCAN, the best at each charge that the defect held. A relaxation stops, often at its first step in the second functional, once it is predicted to gain under 4 meV more in the first or 8 meV in the second, and that gain is counted. One that runs out of steps may have up to 50 meV left. The size correction (after Kumagai and Oba) uses a static permittivity of 17.9.", "The level (−1/−2) isn't given: a further hole may well be held like the one before it, but this method can't show how deeply. At the level (−2/−3) the hole is localised on a single N (one with 5 Al neighbours), though it is at the point of spreading. Its energy is taken from the orbital that it empties, in the distorted cell with that orbital filled, since r²SCAN would spread it out, and moves with the valence-band top from r²SCAN to HSE06. In our tests holes that spread this far over their neighbours came out 0.2 to 0.3 eV too deep in a cell of the usual size. It isn't known whether the defect can turn positive.", "At a charge of −3, its 6 nearest N (at first 2.02 Å away) move about 0.1 Å outwards. At a charge of −2 the defect has the localised hole. 44% of its orbital is on one N. The N's 5 bonds to Al, of 1.91 to 1.96 Å, lengthen by between 0.04 and 0.12 Å.", "The following capture's numbers are only for information, and aren't settled, since the carrier is loosely trapped, and in GaN such a one's emission came out 0.8 eV too low. At a charge of −2 the defect can capture an electron from the conduction-band bottom, which frees 4.93 eV. The atoms then move, by 0.7 amu^½ Å in mass-weighted distance, and give 0.63 eV to phonons, so the emission peaks at 4.30 eV. Of that relaxation, 0.28 eV is the correction for the cell's size, mostly for the ions' polarisation beyond it. The motion and its forces are only those within the cell. By the forces that set off that motion, the phonons' mean energy is 83 meV, and so the Huang–Rhys factor is 7.6. That makes the band 0.54 eV wide at half its height in the cold, and 0.56 eV at 300 K. The two states' parabolas cross 7.3 eV up, which is the classical barrier to capture without light. Any error in HSE06's gap passes into these energies.", "These further numbers aren't settled. States at a charge of +3 and +2 aren't counted, since this method can't put a further, loosely held hole on the same footing as the trapped first one. If they are counted, then by r²SCAN's own states, at +3, +2, +1, 0, −1 and −3, without the trapped one, (+3/+2) lies 0.41 eV above the valence-band top, (+2/−3) lies 0.58 eV above the valence-band top and the metastable (0/−1) lies 2.95 eV above the valence-band top.", "With the Fermi level at the valence-band top, N on Al's site and a distant vacancy of N together cost 2.1 eV less, so there this vacancy may turn into such a pair. Whether a charge more positive than −1 is stable isn't known, since that turns on an energy that this method can't give.", "These numbers aren't settled, and are only for information. With the Fermi level at the valence-band top, the formation energy came out at 8.05 eV or less at a charge of 0 and 8.10 eV or less at −1. A bound isn't a run's energy, but that of the next charge with a weakly bound carrier added.", "N₂ is taken as no richer than at 1000 K and 1 bar, and all else is at 0 K. With the Fermi level less than 2.91 eV below the conduction-band bottom its energy is below zero, so it would form until it had pushed the Fermi level back.", "The size correction reaches 2.1 eV, so the energy at a charge of −3 is less sure. HSE06 often makes so wide a gap too narrow, by a few tenths of an eV or, in the widest, by over 2 eV, so levels may lie further from one edge or both than is given, and one just inside the true gap may be missed. The edges' error also passes into the formation energies of charged states, and of those with a shallow or localised carrier.", "The remaining notes are on the crystal's structure and ground state.", "The crystal lies 169 meV per atom above another structure of this formula, a measured one (COD 9008860) in space group P6_3mc."]}, "run_times": {"this_property": ["Our DFT code, r²SCAN single point (2 atoms, 8×8×8 k-mesh): 4 s on 4 vCPUs (Intel Xeon).", "Our DFT code, HSE06 single point with band energies (2 atoms, 7×7×7 k-mesh, bands at 1 k-point): 4 s on 16 vCPUs (AMD EPYC).", "Our DFT code, r²SCAN single point with band energies (2 atoms, 10×10×10 k-mesh, bands at 4 k-points): 2 s on 4 vCPUs (AMD EPYC).", "Our DFT code, r²SCAN DFPT Γ-point phonons, permittivity and Born charges with their ground state (2 atoms, 8×8×8 k-mesh, further k-points of its own for the field's response): 5 s on 4 vCPUs (AMD EPYC).", "pydefect, finite-size charge corrections, 28 runs: 2 to 4 s each on 4 vCPUs, summing to 85 s.", "Its runs, timed or not, include those on the perfect crystal, and any on an element, but not those behind its hull of competing phases."]}}